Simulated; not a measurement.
{"material": "amorphous Ge₄₁Se₅₉", "nominal_atomic_percent": {"Ge": 41.0, "Se": 59.0}, "how_its_cells_were_made": "A learned potential (a NEP) cooled 6 melts of about 100 atoms (starting temperature 1200 K) at 0.7 K/ps, under 0.3 GPa, and another, PET-MAD, annealed them. VASP, in r²SCAN+rVV10 without spin, then relaxed each glass's atoms and volume at 0 K. The melts were cooled under a load, which was chosen to bring six trial glasses near their measured densities. So fast a quench leaves more disorder than a real glass has, and the composition may really crystallise or unmix.", "cell": "Number 5 of 6. One cell's values scatter about the glass's.", "atoms_in_the_cell": {"Ge": 41, "Se": 59}, "structure": {"method": "A learned potential's quench, last relaxed in r²SCAN+rVV10 by our DFT code.", "cubic_cell_side_angstrom": 14.199, "positions_angstrom": {"Ge": [[7.98, 4.64, 8.84], [11.45, 2.81, 12.67], [12.45, 11.08, 7.32], [0.73, 12.61, 9.1], [10.94, 6.45, 13.04], [6.13, 7.88, 4.39], [1.21, 2.01, 9.63], [8.76, 1.26, 9.47], [9.2, 3.09, 5.47], [3.21, 9.93, 3.12], [0.18, 4.41, 7.07], [12.64, 0.88, 7.65], [3.85, 0.62, 9.82], [3.21, 4.46, 4.85], [5.2, 12.09, 9.84], [13.88, 9.2, 9.57], [6.82, 4.17, 5.32], [4.61, 10.43, 6.33], [12.88, 8.91, 0.56], [6.7, 5.43, 11.93], [3.74, 14.05, 2.59], [10.49, 6.77, 2.22], [9.06, 13.82, 12.66], [4.62, 2.17, 2.94], [3.64, 5.79, 12.73], [13.92, 8.94, 2.92], [10.99, 0.79, 1.29], [10.69, 2.18, 3.38], [8.04, 0.72, 2.82], [13.86, 4.77, 4.06], [13.72, 7.74, 6.71], [10.01, 13.77, 5.83], [0.67, 12.33, 1.63], [7.34, 8.22, 8.7], [1.17, 7.84, 13.33], [4.41, 8.71, 11.24], [5.75, 13.55, 0.06], [8.41, 10.38, 6.13], [6.88, 11.18, 11.41], [13.29, 0.55, 0.37], [9.2, 9.06, 13.88]], "Se": [[9.73, 3.16, 8.1], [2.94, 11.43, 4.98], [4.6, 8.07, 6.16], [2.46, 0.93, 7.91], [1.37, 5.4, 12.84], [8.38, 8.25, 5.06], [1.46, 6.41, 6.81], [1.91, 7.99, 3.38], [5.49, 9.36, 2.63], [3.5, 12.96, 11.25], [6.16, 13.16, 2.41], [12.56, 6.36, 0.62], [10.68, 0.88, 11.31], [13.73, 2.43, 13.15], [3.88, 10.56, 8.57], [5.83, 14.1, 8.71], [13.91, 13.09, 6.81], [12.31, 4.8, 6.09], [2.68, 11.13, 1.11], [4.53, 6.27, 10.52], [6.49, 11.72, 5.77], [7.99, 0.86, 5.53], [3.68, 0.4, 0.15], [7.03, 0.8, 12.87], [10.5, 13.69, 8.17], [6.24, 5.29, 7.36], [1.13, 2.95, 5.45], [0.66, 0.46, 2.2], [6.29, 5.71, 3.49], [8.91, 6.44, 0.1], [9.03, 10.09, 8.36], [3.05, 2.47, 11.09], [12.58, 3.41, 2.55], [6.01, 11.26, 13.61], [12.46, 8.17, 4.74], [3.02, 3.87, 2.46], [5.19, 4.33, 13.61], [6.85, 2.73, 2.2], [13.81, 0.36, 10.23], [12.73, 11.28, 9.9], [4.92, 2.58, 5.39], [10.96, 8.57, 12.09], [3.75, 8.0, 13.69], [11.88, 0.59, 4.84], [9.06, 6.61, 9.46], [7.08, 8.83, 11.28], [9.05, 12.05, 11.08], [13.8, 12.55, 13.71], [9.91, 2.71, 0.21], [10.63, 9.26, 1.83], [9.96, 11.64, 4.82], [14.18, 3.99, 9.38], [11.2, 4.77, 11.37], [1.47, 9.01, 11.06], [7.03, 3.32, 10.56], [13.76, 11.3, 3.42], [0.63, 9.8, 7.39], [9.9, 12.97, 0.47], [12.4, 7.53, 8.7]]}}, "density": {"method": "The volume that VASP's r²SCAN+rVV10 gave after the learned potential's quench.", "known_error": "It was about 4% under the measured density in 32 chalcogenide glasses and films.", "g_per_cm3": 4.43}, "thermal_conductivity": {"method": "Calculated by the harmonic theory of Allen and Feldman, in r²SCAN+rVV10 without spin, by our plane-wave PAW DFT code. That relaxed the cell's atoms again at its volume, to 0.003 eV/Å, and found its force constants by perturbation theory, at 300 eV and Γ. They were interpolated to 4×4×4 wavevectors, with the long-ranged forces of the Born charges. A mode's diffusivity sums its couplings to the others by the heat flux, and we gave that sum's delta function a Gaussian's standard deviation of 0.42 meV, which is four spacings of the lower half of the modes. The modes have Bose–Einstein statistics, and the structure is frozen at every temperature. Anharmonicity, the long free paths of sound waves, any electrons' heat and a film's interfaces are left out.", "known_error": "It usually reads low, and it failed its check on changes. For about 35 chalcogenide glasses and films at room temperature, it gave a median of about 0.75 of the measured value, and 0.6 to 1.15 for eight in ten. Most bulk selenides read about 0.7, as did Ge₂Sb₂Te₅, the best-measured film, while one laboratory's films and two Te-rich glasses mostly read high. It followed the changes among bulk Ge–Ga–Se glasses, but among like tellurides it did worse than assuming none. Other temperatures are unchecked, and many such glasses soften or crystallise below 600 K.", "at_300_k_w_per_m_k": 0.163, "along_x_y_and_z_at_300_k_w_per_m_k": [0.163, 0.183, 0.144], "by_temperature_w_per_m_k": {"100 K": 0.144, "150 K": 0.155, "200 K": 0.16, "250 K": 0.162, "300 K": 0.163, "400 K": 0.165, "500 K": 0.166, "600 K": 0.166}}, "dielectric_response": {"method": "Perturbation theory in r²SCAN+rVV10 by our DFT code, on one shifted k-point, with the ions' part from the harmonic modes at Γ. One soft mode can dominate that part in a cell.", "known_error": "These weren't checked against measurements, and defect levels in a quenched cell's gap can inflate them. In 99 chalcogenide cells the electronic constant was a median 6% above that of a method in VASP, and the static one 9%.", "electronic_dielectric_constant": 7.82, "static_dielectric_constant": 14.7, "mean_born_charges_e": {"Ge": 2.24, "Se": -1.56}}, "run_times": ["r²SCAN+rVV10 relaxation, perturbation theory with a field and Allen–Feldman sums in our DFT code (100 atoms): 1,038 s on 16 vCPUs (AMD EPYC)."]}